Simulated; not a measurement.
{"formula": "Mg2ZnGa", "space_group": "P2_1/m", "property": "orbital make-up of the electronic states", "method": {"name": "r²SCAN, with Löwdin's projections of the states", "program": "our DFT code", "known_error": "In our tests on 61 crystals, our DFT code and VASP agreed within 0.05 eV on a centre and 1 point on a share nine times in ten, but another choice of orbitals often changes a share by 10 to 60% of itself, and typically moves a centre by 0.1 eV, or by 0.3 for an early metal's d and 0.7 for a metal's p."}, "notes": ["Our DFT code projects the states on free atoms' orbitals, made orthogonal by Löwdin's method, and our own script averages over energy, so counts and shares are approximate.", "A shell's centre is the mean energy of the middle 80% of its filled states, over all its element's atoms, and its marks are the means around their 10% and 90% points. Its count includes its share of the bonds, so a formally empty shell has one too.", "In our tests against measurement (in arXiv:1505.05245 and arXiv:2007.11150), r²SCAN put the d states of Zn and Cd 1.6 to 3.2 eV too high.", "Energies are from the Fermi level, and states are counted down to −17 eV. A shell may have gaps between its marks, so its centre is a mean and needn't be a level. Weight in a distant band can pull a mark far out, and the centre too.", "Densities of states are of both spins, and are converged to about 5%, except beside narrow peaks and in dips. Those at the Fermi level are averaged over about 0.1 eV, so beside a steep edge they take in its tail."], "caution": "Some of these results are doubtful; see the notes after them.", "structure": {"cell": {"a": 5.384, "b": 4.256, "c": 6.759, "beta": 107.99}, "sites": [["Mg", "2e", 0.1786, 0.25, 0.4238], ["Mg", "2e", 0.1866, 0.25, 0.9189], ["Zn", "2e", 0.6378, 0.25, 0.2867], ["Ga", "2e", 0.6451, 0.25, 0.7844]], "relaxed_in": "r²SCAN", "starting_structure": "a calculated one from the Alexandria database"}, "values": {"filled_shells": {"Zn 3d": {"electrons_per_atom": 10.0, "centre_eV": -7.73, "lower_mark_eV": -7.9, "upper_mark_eV": -7.6}, "Ga 4s": {"electrons_per_atom": 1.7, "centre_eV": -6.59, "lower_mark_eV": -9.0, "upper_mark_eV": -2.6}, "Ga 4p": {"electrons_per_atom": 3.7, "centre_eV": -2.76, "lower_mark_eV": -6.2, "upper_mark_eV": -0.6}}, "states_at_the_fermi_level_per_eV_per_atom": 0.27, "mean_states_per_eV_per_atom_in_ranges_from_the_fermi_level": {"−1.5 to 0 eV": 0.34, "−0.3 to 0 eV": 0.26, "0 to 0.3 eV": 0.29, "0 to 1.5 eV": 0.29}, "shares_at_the_fermi_level_percent": {"Ga 4p": 50, "Ga 4s": 3, "Zn 3d": 1, "the rest": 46}, "states_at_the_fermi_level_per_eV_per_atom_of_its_element": {"Zn 3d": 0.008, "Ga 4s": 0.031, "Ga 4p": 0.54}}, "ground_state": {"method": "r²SCAN", "program": "our DFT code", "energy_above_hull_meV_per_atom": 28, "magnetic_order": "none"}, "notes_on_the_results": {"notes": ["Within 1.5 eV of the Fermi level the density of states, per eV and atom and averaged over about 0.1 eV, is highest (0.40) at −1.30 eV. Within 1.5 eV of the Fermi level it is lowest (0.22) at +0.80 eV.", "The rest of the states lies in shells that aren't named, such as most elements' outer s, or in no orbital, as between the atoms. At the Fermi level it is so large that the named shells are a poor description. Most metals' empty p shells aren't projected on, so their neighbours' counts and shares take in part of that weight."]}, "run_times": {"this_property": ["Our DFT code, r²SCAN single point with density of states (8 atoms, 336 k-points, 2,080-point k-mesh for the density of states): 27 s on 16 vCPUs (AMD EPYC)."]}}